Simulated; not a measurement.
{"formula": "Ni2CoPdTe6", "space_group": "R3", "property": "Bader charges", "method": {"name": "r²SCAN, with Bader's analysis of the density", "program": "our DFT code", "known_error": "In our tests on over 100 crystals, our DFT code's and VASP's mean charges of an element differed by 0.01 e in the median, and by about 0.3 e at most, in perchlorates, where our DFT code's match a calculation with all the electrons."}, "notes": ["A Bader charge is not an oxidation state: in a salt it's usually smaller, and in an alloy it also counts how the atoms share the space.", "Our own script averages the atoms' charges, and gives any maximum of the density on a bond between two like atoms of a non-metal or metalloid to those atoms.", "Electrons between the atoms, as in an electride, count as an atom's unless the density has a maximum there.", "The values leave out spin–orbit coupling."], "caution": "The crystal's structure or ground state is in some doubt; see the notes after the results.", "values": {"mean_charges_e": {"Ni": 0.13, "Co": 0.18, "Pd": -0.14, "Te": -0.05}, "mean_basin_volumes_Å3": {"Ni": 12.8, "Co": 12.5, "Pd": 18.4, "Te": 27.6}}, "structure": {"cell": {"a": 6.701, "c": 17.109}, "sites": [["Ni", "3a", 0, 0, 0], ["Ni", "3a", 0, 0, 0.495], ["Co", "3a", 0, 0, 0.6925], ["Pd", "3a", 0, 0, 0.1942], ["Te", "9b", 0.0009, 0.3172, 0.0914], ["Te", "9b", 0.0267, 0.652, 0.2631]], "relaxed_in": "r²SCAN", "starting_structure": "a calculated one from the Alexandria database"}, "ground_state": {"method": "r²SCAN", "program": "our DFT code", "energy_above_hull_meV_per_atom": 74, "magnetic_order": "antiferromagnetic"}, "notes_on_the_results": {"notes": ["The remaining notes are on the crystal's structure and ground state.", "DFT often gives a metal weak moments that the real one lacks, so this one's may not be real."]}, "run_times": {"this_property": ["Our DFT code, r²SCAN single point with Bader charges (20 atoms, 242 k-points, spin-polarised): 3.5 min on 16 vCPUs (Intel Xeon)."]}}